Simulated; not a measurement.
{"formula": "NaGdFeH6", "space_group": "F-43m", "property": "orbital make-up of the electronic states", "method": {"name": "r²SCAN, with Löwdin's projections of the states", "program": "our DFT code", "known_error": "In our tests on 61 crystals, our DFT code and VASP agreed within 0.05 eV on a centre and 1 point on a share nine times in ten, but another choice of orbitals often changes a share by 10 to 60% of itself, and typically moves a centre by 0.1 eV, or by 0.3 for an early metal's d and 0.7 for a metal's p."}, "notes": ["Our DFT code projects the states on free atoms' orbitals, made orthogonal by Löwdin's method, and our own script averages over energy, so counts and shares are approximate.", "A shell's centre is the mean energy of the middle 80% of its filled states, over all its element's atoms, and its marks are the means around their 10% and 90% points. Its count includes its share of the bonds, so a formally empty shell has one too.", "r²SCAN puts Gd's filled 4f states about 3 eV too high, and its empty ones too low.", "Energies are from the valence-band top, and states are counted down to −12 eV, or −17 for Gd 5d. A shell may have gaps between its marks, so its centre is a mean and needn't be a level. Weight in a distant band can pull a mark far out, and the centre too.", "The shares of the highest filled and the lowest empty state are means over any states that are degenerate with them. Those within 0.3 eV can differ, since a flatter band nearby can outweigh that state.", "The rest of the states lies in shells that aren't named, such as most elements' outer s, or in no orbital, as between the atoms. Most metals' empty p shells aren't projected on, so their neighbours' counts and shares take in part of that weight.", "The d shell of Gd is wide enough to take in part of the neighbours' states, so its weight in the filled states can be too high.", "These states are calculated without spin–orbit coupling, which would split Gd 4f.", "The remaining notes are on the crystal's structure and ground state.", "The gap in r²SCAN is typically 20 to 30% too narrow, by our tests.", "r²SCAN can choose the wrong magnetic order, or give one to a crystal that really has none."], "structure": {"cell": {"a": 6.843}, "sites": [["Na", "4a", 0, 0, 0], ["Gd", "4b", 0.5, 0.5, 0.5], ["Fe", "4c", 0.25, 0.25, 0.25], ["H", "24g", 0.0184, 0.25, 0.25]], "relaxed_in": "r²SCAN", "starting_structure": "a calculated one, made by putting other elements into a structure from the Materials Project or the Crystallography Open Database and relaxing it with the learned potential PET-OMat"}, "values": {"filled_shells": {"Gd 5d": {"electrons_per_atom": 1.9, "centre_eV": -3.0, "lower_mark_eV": -5.0, "upper_mark_eV": -0.2}, "Gd 4f": {"electrons_per_atom": 7.1, "centre_eV": -4.33, "lower_mark_eV": -4.4, "upper_mark_eV": -4.2}, "Fe 3d": {"electrons_per_atom": 7.1, "centre_eV": -0.67, "lower_mark_eV": -3.5, "upper_mark_eV": 0.0}, "H 1s": {"electrons_per_atom": 1.2, "centre_eV": -3.46, "lower_mark_eV": -5.9, "upper_mark_eV": -2.3}}, "shares_within_0.3_eV_of_the_valence_band_top_percent": {"Fe 3d": 90, "Gd 5d": 5, "H 1s": 1, "Gd 4f": 1, "the rest": 3}, "shares_within_0.3_eV_of_the_conduction_band_bottom_percent": {"Fe 3d": 56, "Gd 5d": 25, "H 1s": 10, "Gd 4f": 5, "the rest": 4}, "shares_of_the_highest_filled_state_percent": {"Fe 3d": 95, "H 1s": 1, "the rest": 4}, "shares_of_the_lowest_empty_state_percent": {"Fe 3d": 63, "Gd 5d": 24, "H 1s": 10, "the rest": 4}, "other_spins_edge_below_the_valence_band_top_eV": 0.06, "other_spins_edge_above_the_conduction_band_bottom_eV": 0.07, "top_and_bottom_have_opposite_spins": false}, "ground_state": {"method": "r²SCAN", "program": "our DFT code", "energy_above_hull_meV_per_atom": 0, "magnetic_order": "ferromagnetic"}, "run_times": {"this_property": ["Our DFT code, r²SCAN single point with density of states (9 atoms, 7×7×7 k-mesh, 14×14×14 k-mesh for the density of states, spin-polarised): 10 s on 16 vCPUs (AMD EPYC)."]}}